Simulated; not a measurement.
{"series": "Knocking Ru, kicked with one shared ligand, off bare Ru(0001), along the normal, after a modification (4 in the cell, or 5.3 per nm²)", "what_changes": "the modifier, and with it the site", "about": "These values are gathered from the members' own records, and the series may have further members that aren't given here. A pair of members is compared in the methods that have both. The methods disagree on it if two put it in opposite orders, each by more than any stated margin, and it's otherwise too close to tell if one is within that margin. Signs are counted likewise. A percentage is null where the mean size is within the margin. Agreement between methods doesn't show that they're right.", "quantities": [{"quantity": "the least kick that takes it off, in eV", "methods_and_checks": ["Molecular dynamics in r²SCAN in VASP, on few k-points, with each threshold found to within 3%. Where surfaces are compared, each has one site, chosen for its few bonds to the host, and beside a foreign atom if any is. It needn't be the easiest site. A group's atoms all get the same velocity, and the threshold for a recoil of just one of them could be quite different. A sample was searched again in other functionals. Three thresholds in r²SCAN were checked against electron-beam damage. A threshold's largest part is the energy to free an atom, which was checked by 24 elements' cohesive energies, without zero-point or spin–orbit terms. In r²SCAN those are a mean of 0.36 eV (6%) off, and the differences between elements 0.51 eV (25%), of which 94% have the right sign. The three thresholds meet the marks that were set beforehand, but those differences miss theirs, of 20%, so a comparison between elemental solids is rough."], "members": [{"member": "added Cl: RuCl from atom 36, with 11 bonds to Ru", "r²SCAN": 9.08}, {"member": "added O: RuO from atom 49, with 12 bonds to O and Ru", "note": "It probably has to squeeze past another atom. Its own record lists doubts.", "r²SCAN": 12.6}]}, {"quantity": "the frozen removal energy, in eV", "methods_and_checks": ["In VASP, on few k-points. The energy to take the kicked atoms far away with every atom frozen, theirs and the slab's, as single points on the r²SCAN structure. The slab and the free atoms are each neutral, and each the lowest that a few starting spins led to. The other methods start from r²SCAN's electronic states, and only rVV10 has long-range dispersion. Nothing relaxes, so it's more than a desorption energy. It can't be measured."], "members": [{"member": "added Cl: RuCl from atom 36, with 11 bonds to Ru", "r²SCAN": 8.47, "r²SCAN+rVV10": 9.09, "PBEsol": 10.13, "RPBE": 7.37}, {"member": "added O: RuO from atom 49, with 12 bonds to O and Ru", "note": "Its own record lists doubts.", "r²SCAN": 9.8, "r²SCAN+rVV10": 10.34, "PBEsol": 11.21, "RPBE": 8.31}], "agreement": {"margin": 0.1, "all methods": {"on_each_member's_sign": {"agree": 2, "disagree": 0}, "on_each_pair's_order": {"agree": 1, "disagree": 0}}, "r²SCAN+rVV10 against r²SCAN": {"on_each_member's_sign": {"agree": 2, "disagree": 0}, "on_each_pair's_order": {"agree": 1, "disagree": 0}, "mean_difference": 0.58, "mean_absolute_difference_as_percent_of_the_mean_size": 6.3, "mean_absolute_difference_in_changes_between_members_as_percent_of_their_mean_size": 6.0}, "PBEsol against r²SCAN": {"on_each_member's_sign": {"agree": 2, "disagree": 0}, "on_each_pair's_order": {"agree": 1, "disagree": 0}, "mean_difference": 1.54, "mean_absolute_difference_as_percent_of_the_mean_size": 16.8, "mean_absolute_difference_in_changes_between_members_as_percent_of_their_mean_size": 18.8}, "RPBE against r²SCAN": {"on_each_member's_sign": {"agree": 2, "disagree": 0}, "on_each_pair's_order": {"agree": 1, "disagree": 0}, "mean_difference": -1.3, "mean_absolute_difference_as_percent_of_the_mean_size": 14.2, "mean_absolute_difference_in_changes_between_members_as_percent_of_their_mean_size": 29.3}}}]}